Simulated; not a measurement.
{"formula": "Fe2P2O7", "space_group": "C2/m", "property": "effective masses", "method": {"name": "r²SCAN+U without spin–orbit coupling or phonons, as the bare bands' conductivity masses, averaged over each edge's carriers at 300 K", "program": "The DFT code and BoltzTraP2 26.3.1"}, "notes": ["A carrier's mass is the harmonic mean over directions.", "The distance to the next band is the least at one k-point, among the states within 0.1 eV of the edge.", "The masses are averaged over magnetic domains.", "The moments are held in their order, which a real crystal may have lost at 300 K. Another order, even of nearly the same energy, can halve or double a heavy mass.", "Values are capped at 50 mₑ. A heavier mass is only rough, and the interpolation's noise can make it far too light.", "These masses can depend strongly on the U, and with the same U two codes differed by a quarter in one of our tests. Real carriers in such a crystal may hop as small polarons, which are left out.", "The remaining notes are on the crystal's structure and ground state.", "A measured crystal that otherwise matches it is reported with a distortion to a lower symmetry, which the calculated one lacks.", "In our tests on oxides, the gap in r²SCAN with a U missed measured ones by 0.5 eV on average, and was about as often too wide as too narrow.", "r²SCAN+U can choose the wrong magnetic order, or give one to a crystal that really has none."], "caution": "Some of these results are doubtful; see the notes after them.", "structure": {"cell": {"a": 6.621, "b": 8.561, "c": 4.449, "beta": 103.97}, "sites": [["Fe", "4g", 0, 0.3075, 0], ["P", "4i", 0.2153, 0, 0.4067], ["O", "2c", 0, 0, 0.5], ["O", "4i", 0.3769, 0, 0.7149], ["O", "8j", 0.2219, 0.1477, 0.2184]], "relaxed_in": "r²SCAN+U (U = 2.5 eV on Fe)", "starting_structure": "a guess, made by putting other elements into another crystal's structure, and relaxing or resizing it with learned potentials"}, "values": {"electron_mass_mₑ": 19, "electron_masses_by_direction_mₑ": {"at 18° from the normal to the bc plane": 12, "along b": 23, "at 18° from c": 31}, "electron_density_of_states_mass_mₑ": 12, "effective_density_of_conduction_states_at_300_K_per_cm3": 1.1e+21, "distance_to_the_next_conduction_band_of_its_spin_eV": 0.01, "hole_mass_mₑ": 33, "hole_masses_by_direction_mₑ": {"at 3° from [101]": 16, "along b": "over 50", "at 21° from c": "over 50"}, "hole_density_of_states_mass_mₑ": 22, "effective_density_of_valence_states_at_300_K_per_cm3": 2.6e+21, "distance_to_the_next_valence_band_of_its_spin_eV": 0.0}, "ground_state": {"method": "r²SCAN+U", "program": "dft", "energy_above_hull_meV_per_atom": 8, "magnetic_order": "antiferromagnetic"}, "notes_on_the_results": {"notes": ["Holes: 16.2 mₑ at 3° from [101], 50 along b and 110 at 21° from c, with a harmonic mean of 32.9. Their density-of-states mass, with all bands and valleys, is 21.8 mₑ. At the edge's own wavevector, the next band of its spin lies 0.14 eV lower. Among the states within 0.1 eV of the edge, that vertical distance falls to zero.", "The magnetic cell is twice as large as the crystal's primitive cell. That folds the bands, so the next band can be the same one, brought from another wavevector.", "The remaining notes are on the crystal's structure and ground state.", "The crystal lies 8 meV per atom above another structure of this formula, a measured one (COD 4000291) in space group P2_1/c."], "on_the_method": {"known_error": "We have no test on magnets or on bands as narrow as its electrons' and holes', whose masses depend strongly on the functional and the U, and whose real carriers often hop as small polarons."}}, "run_times": {"this_property": ["r²SCAN+U single point with band energies, 5 runs (22 atoms, 192 k-points, spin-polarised): from 39 s (bands at 1 k-point) to 1.8 min (bands at 320 k-points) on 16 vCPUs (Intel Xeon), summing to 6.1 min.", "BoltzTraP2, band interpolation and Boltzmann transport (22 atoms, 12 bands, 241 irreducible k-points): 5 s on 4 vCPUs (AMD EPYC).", "Together these used 97 vCPU-minutes."]}}